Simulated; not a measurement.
{"material": "amorphous SiO₂/largely crystalline HfO₂ with an oxide layer of 50% Nb and 50% Y", "family": "dipole layers between amorphous silica and largely crystalline hafnia", "design": {"dopant": "Nb", "codopant": "Y", "share": 50}, "added_cations_1e14_per_cm2": {"Nb": 3.63, "Y": 3.63}, "method": "Learned potentials made this structure. NEP89 quenched the two films, and PET-MAD relaxed them, and then, with every mass set to 25 u, melted the middle of the stack at 5000 K, held it at 3200 K for 4.5 ps, cooled it to 1400 K in 9 ps and then to 100 K, and relaxed it. r²SCAN at 500 eV (PAW, Γ point, dipole correction) then relaxed it for up to 12 steps, towards 0.12 eV/Å. Atoms tagged 0 stayed where the potentials put them, and those tagged 2 moved as one body. The undoped stacks' and crystalline oxides' values were calculated beforehand in the DFT code, with the same PAW files. A threshold shift is the vacuum step of a blank, which is the same stack with a layer of HfO₂, less this stack's.", "check_against_measurements": "This method missed its check: for six elements, differences between mean shifts were 0.32 V off, where 0.25 was allowed and predicting no change gives 0.44. That supports a large change's direction, and not its size. The other quantities are unchecked. No measured shift was compared for Nb. Measured with Y alone, in other stacks: −0.14 V for 0.1 nm of its oxide, and −0.22 V for 0.7 nm (Zheng et al., IEEE Transactions on Electron Devices, 2022).", "limits": "There is no silicon channel, gate metal or fixed charge, and the layer was put at the interface by hand. The potentials have no explicit long-range electrostatics. PET-MAD's energies favour large dipoles more than r²SCAN's do, so it probably exaggerates differences between layers. The slab's free faces can set its gap. The melt's height is fixed by an assumed volume for each oxide, which the added thickness mostly repeats.", "note": "This is one small glass. Its step scatters from glass to glass by 0.6 to 1.2 V, depending on the layer, so only the mean of many is a prediction. A state's shares are as the DFT code divides it among the atoms, and another division would give other shares.", "zero_of_the_shifts": "The blank only adds HfO₂ to HfO₂, which should shift nothing, yet its vacuum step lies 0.26 ± 0.05 V from that of the stack with no layer, for an unknown cause. So the zero of these shifts is unsure by about that much, and those from the blank were mostly more negative than the measured ones. This layer's mean shift is negative from the blank and positive from the stack with no layer, so the calculation doesn't show which way it moves a threshold.", "threshold_shift_of_all_cells_V": {"mean": -0.158, "standard_error": 0.061, "cells": 126, "mean_from_the_stack_with_no_layer": 0.104}, "r2SCAN": {"vacuum_step_hafnia_less_silica_eV": -1.228, "slab_gap_eV": 3.228, "highest_filled_state_shares": {"O": 0.94, "Si": 0.0, "Hf": 0.05, "Y": 0.0, "Nb": 0.01}, "lowest_empty_state_shares": {"O": 0.32, "Si": 0.01, "Hf": 0.03, "Y": 0.01, "Nb": 0.63}, "threshold_shift_V": -0.343, "largest_force_left_eV_per_angstrom": 0.094, "dopants": {"Nb": {"effective_coordination_number": 4.72, "oxygen_bond_angstrom": 1.91, "share_of_its_oxygens_on_Si": 0.15, "share_of_its_oxygens_on_Hf": 0.7}, "Y": {"effective_coordination_number": 5.49, "oxygen_bond_angstrom": 2.285, "share_of_its_oxygens_on_Si": 0.27, "share_of_its_oxygens_on_Hf": 0.68}}, "Si_O_Si_bridges": 43, "oxygens_on_one_Si": 10, "O_O_bonds": 0}, "structure_from_the_learned_potentials": {"cell_angstrom": [10.5, 10.5, 29.0], "elements": "O Si Si O O Si Si O O Si O O O O O O Si Si O O O O O Si O O O O O Si O O Si Si Si O O O O O Si O Si O O Si O Si O O O O O O Si Si Si O Si O Si O O O O O Si Si Si O O O O O O O Hf O O Hf Hf O Hf O Hf O O Hf O O O Hf O O Hf O Hf O O Hf O O O O Hf O O O Hf Hf O O O Hf O Hf O Hf O O O Hf O Hf O Hf O O O Hf O O Hf O O Hf O Hf O O O Hf O O O Y Nb Nb O O Y O O O O O O O Y O Nb O O Y O O O Nb", "tags": "011101101001001000001100111100000101100011010011010001100011010011011000122121121211212112122221111211222212211222212111211221121211122122112122111111111111111111111111", "positions_angstrom": [[3.617, 1.126, 7.15], [0.523, 0.768, 11.241], [7.184, 2.274, 10.93], [8.053, 3.424, 11.62], [2.63, 7.328, 5.324], [8.003, 4.948, 12.269], [1.378, 2.2, 13.726], [6.095, 4.151, 5.56], [6.601, 5.419, 12.98], [1.507, 3.139, 5.946], [9.418, 0.23, 5.777], [1.884, 7.897, 9.872], [2.141, 4.634, 5.707], [0.182, 6.115, 5.769], [8.328, 5.791, 10.862], [10.441, 2.784, 5.614], [6.279, 2.517, 5.751], [1.749, 6.162, 6.1], [7.219, 9.412, 6.629], [8.988, 1.961, 7.7], [1.826, 10.322, 11.095], [0.803, 2.022, 12.208], [2.459, 2.173, 5.05], [8.832, 9.543, 6.73], [6.492, 1.558, 12.207], [3.952, 9.374, 9.721], [9.39, 8.081, 10.386], [0.634, 7.951, 12.264], [9.32, 8.074, 6.334], [2.61, 7.685, 8.419], [4.846, 8.746, 6.09], [6.202, 2.205, 7.35], [6.778, 5.261, 6.551], [9.707, 8.692, 11.832], [9.443, 6.507, 6.705], [9.873, 10.287, 11.887], [6.054, 2.887, 9.943], [1.699, 2.822, 7.541], [9.465, 6.393, 8.337], [7.808, 2.2, 5.299], [1.515, 6.982, 11.154], [5.265, 7.468, 11.092], [3.26, 8.761, 5.867], [0.418, 5.934, 10.578], [5.09, 1.649, 5.034], [9.194, 1.832, 6.075], [3.053, 1.478, 9.595], [3.29, 0.136, 10.48], [9.324, 9.931, 8.228], [9.118, 5.021, 13.44], [3.969, 6.852, 8.733], [2.619, 8.9, 7.344], [6.53, 4.688, 8.051], [8.255, 10.095, 15.37], [5.393, 0.582, 12.821], [3.077, 2.262, 8.177], [6.088, 8.315, 6.996], [6.265, 6.781, 6.506], [9.479, 6.48, 9.97], [0.038, 1.228, 9.772], [3.602, 1.123, 5.519], [1.58, 0.661, 14.314], [8.343, 5.433, 6.206], [1.749, 6.509, 7.707], [7.992, 1.172, 10.022], [8.672, 8.228, 12.976], [5.746, 3.326, 8.428], [9.183, 0.925, 8.934], [4.841, 7.953, 9.671], [5.972, 8.356, 8.629], [3.092, 10.142, 5.016], [4.138, 3.494, 8.277], [3.87, 7.856, 18.296], [0.27, 7.845, 21.96], [0.319, 9.596, 23.915], [6.722, 9.676, 20.393], [1.685, 9.594, 22.44], [3.388, 4.206, 17.112], [9.409, 5.887, 19.465], [6.934, 2.587, 22.458], [5.23, 7.677, 19.833], [5.522, 0.842, 21.97], [4.006, 3.523, 15.345], [1.429, 2.516, 20.264], [9.526, 4.338, 23.55], [9.054, 0.495, 18.161], [8.378, 9.592, 23.98], [5.615, 4.348, 19.86], [3.415, 0.727, 18.791], [8.045, 4.337, 22.172], [1.154, 4.201, 18.219], [6.934, 6.088, 22.458], [3.12, 9.592, 23.974], [8.38, 6.092, 23.98], [1.685, 2.593, 22.437], [4.213, 5.848, 19.833], [10.457, 7.71, 19.793], [4.435, 5.462, 14.749], [5.88, 5.939, 17.336], [6.937, 9.589, 22.454], [9.005, 8.054, 18.291], [1.428, 9.708, 20.191], [5.564, 2.588, 23.931], [5.518, 4.337, 21.972], [1.684, 6.094, 22.44], [2.8, 7.844, 22.156], [9.366, 9.586, 20.2], [8.048, 7.839, 22.167], [9.524, 7.84, 23.55], [0.112, 4.3, 19.875], [3.236, 1.789, 16.323], [5.52, 7.833, 21.971], [8.378, 2.587, 23.984], [9.526, 0.841, 23.549], [5.564, 6.086, 23.931], [0.084, 0.884, 19.754], [0.268, 4.343, 21.958], [2.589, 2.549, 18.165], [6.73, 6.202, 20.27], [8.315, 5.765, 16.346], [0.321, 2.593, 23.916], [7.891, 2.386, 18.334], [4.273, 2.896, 19.399], [4.267, 4.341, 23.552], [5.563, 9.59, 23.921], [7.706, 6.314, 18.205], [6.558, 0.729, 18.379], [2.802, 0.842, 22.154], [6.6, 2.492, 20.356], [4.267, 7.84, 23.552], [1.338, 6.048, 20.304], [4.229, 9.46, 20.13], [5.163, 0.912, 19.865], [2.798, 4.346, 22.156], [0.32, 6.092, 23.916], [3.199, 0.041, 15.2], [0.273, 0.847, 21.958], [4.268, 0.84, 23.551], [2.644, 9.675, 16.855], [1.329, 7.882, 18.4], [8.051, 0.84, 22.164], [6.378, 5.428, 15.52], [3.121, 2.593, 23.967], [3.121, 6.095, 23.971], [6.608, 8.169, 18.384], [9.926, 4.634, 15.343], [7.462, 8.936, 14.222], [2.765, 9.353, 18.693], [0.947, 1.238, 17.945], [4.206, 0.438, 11.764], [10.062, 0.954, 16.117], [2.617, 6.584, 12.252], [9.37, 2.614, 19.711], [6.166, 9.646, 13.062], [5.962, 3.503, 15.616], [2.697, 3.097, 13.823], [0.215, 2.667, 14.757], [1.177, 6.096, 15.132], [4.781, 6.826, 13.046], [6.444, 7.541, 14.837], [7.909, 9.577, 18.899], [3.237, 8.518, 14.32], [7.242, 4.247, 18.601], [2.648, 5.983, 18.282], [8.921, 2.746, 16.696], [0.445, 8.792, 14.938], [4.784, 0.908, 14.272], [1.523, 7.638, 14.19]]}, "structure_after_r2SCAN": {"cell_angstrom": [10.5, 10.5, 29.0], "elements": "O Si Si O O Si Si O O Si O O O O O O Si Si O O O O O Si O O O O O Si O O Si Si Si O O O O O Si O Si O O Si O Si O O O O O O Si Si Si O Si O Si O O O O O Si Si Si O O O O O O O Hf O O Hf Hf O Hf O Hf O O Hf O O O Hf O O Hf O Hf O O Hf O O O O Hf O O O Hf Hf O O O Hf O Hf O Hf O O O Hf O Hf O Hf O O O Hf O O Hf O O Hf O Hf O O O Hf O O O Y Nb Nb O O Y O O O O O O O Y O Nb O O Y O O O Nb", "tags": "011101101001001000001100111100000101100011010011010001100011010011011000122121121211212112122221111211222212211222212111211221121211122122112122111111111111111111111111", "positions_angstrom": [[3.617, 1.126, 7.15], [0.55, 0.723, 11.11], [7.283, 2.282, 10.875], [8.245, 3.366, 11.538], [2.63, 7.328, 5.324], [8.234, 4.866, 12.24], [1.461, 2.157, 13.399], [6.095, 4.151, 5.56], [6.844, 5.205, 13.035], [1.507, 3.139, 5.946], [9.418, 0.23, 5.777], [1.876, 7.875, 9.868], [2.141, 4.634, 5.707], [0.182, 6.115, 5.769], [8.328, 5.771, 10.846], [10.441, 2.784, 5.614], [6.279, 2.517, 5.751], [1.749, 6.162, 6.1], [7.219, 9.412, 6.629], [8.988, 1.961, 7.7], [1.86, 10.283, 11.039], [0.776, 2.078, 11.931], [2.459, 2.173, 5.05], [8.832, 9.543, 6.73], [6.6, 1.568, 12.155], [3.969, 9.339, 9.724], [9.375, 8.063, 10.325], [0.588, 7.888, 12.194], [9.32, 8.074, 6.334], [2.61, 7.685, 8.419], [4.846, 8.746, 6.09], [6.202, 2.205, 7.35], [6.778, 5.261, 6.551], [9.686, 8.673, 11.77], [9.443, 6.507, 6.705], [9.9, 10.264, 11.797], [6.116, 2.902, 9.938], [1.699, 2.822, 7.541], [9.465, 6.393, 8.337], [7.808, 2.2, 5.299], [1.47, 6.916, 11.101], [5.287, 7.399, 11.075], [3.26, 8.761, 5.867], [0.395, 5.877, 10.506], [5.09, 1.649, 5.034], [9.194, 1.832, 6.075], [3.087, 1.471, 9.586], [3.321, 0.121, 10.447], [9.324, 9.931, 8.228], [9.458, 4.983, 13.275], [3.969, 6.852, 8.733], [2.619, 8.9, 7.344], [6.53, 4.688, 8.051], [8.085, 9.752, 15.416], [5.468, 0.633, 12.737], [3.077, 2.262, 8.177], [6.088, 8.315, 6.996], [6.265, 6.781, 6.506], [9.462, 6.458, 9.945], [0.111, 1.157, 9.632], [3.602, 1.123, 5.519], [1.635, 0.55, 13.807], [8.343, 5.433, 6.206], [1.749, 6.509, 7.707], [8.039, 1.14, 9.997], [8.608, 8.219, 12.872], [5.746, 3.326, 8.428], [9.205, 0.91, 8.897], [4.856, 7.923, 9.667], [5.972, 8.356, 8.629], [3.092, 10.142, 5.016], [4.138, 3.494, 8.277], [3.743, 7.688, 17.638], [0.176, 7.684, 21.309], [0.225, 9.435, 23.264], [6.648, 9.555, 19.73], [1.59, 9.433, 21.789], [3.3, 3.98, 16.666], [9.297, 5.81, 19.024], [6.839, 2.426, 21.808], [5.096, 7.462, 19.165], [5.428, 0.681, 21.319], [4.095, 3.162, 15.01], [1.335, 2.429, 19.618], [9.431, 4.177, 22.9], [8.953, 0.408, 17.623], [8.283, 9.431, 23.329], [5.521, 4.234, 19.122], [3.294, 0.571, 18.278], [7.951, 4.176, 21.521], [0.851, 4.077, 17.473], [6.839, 5.927, 21.807], [3.026, 9.431, 23.324], [8.285, 5.93, 23.329], [1.59, 2.432, 21.787], [4.075, 5.679, 19.215], [10.378, 7.612, 19.192], [4.504, 5.088, 14.409], [5.789, 5.618, 17.075], [6.842, 9.428, 21.803], [8.934, 7.914, 17.692], [1.309, 9.526, 19.608], [5.469, 2.426, 23.28], [5.424, 4.176, 21.321], [1.589, 5.933, 21.789], [2.705, 7.684, 21.505], [9.247, 9.443, 19.571], [7.954, 7.678, 21.516], [9.429, 7.679, 22.899], [-0.049, 4.164, 19.245], [3.07, 1.597, 15.902], [5.425, 7.672, 21.321], [8.284, 2.426, 23.333], [9.431, 0.68, 22.898], [5.47, 5.925, 23.28], [-0.095, 0.731, 19.178], [0.174, 4.182, 21.308], [2.449, 2.395, 17.714], [6.616, 6.056, 19.677], [8.292, 5.593, 15.935], [0.226, 2.432, 23.265], [7.756, 2.229, 17.677], [4.193, 2.711, 18.844], [4.172, 4.18, 22.902], [5.469, 9.429, 23.27], [7.675, 6.19, 17.768], [6.422, 0.545, 17.691], [2.708, 0.681, 21.503], [6.51, 2.312, 19.679], [4.173, 7.68, 22.902], [1.255, 5.87, 19.629], [4.138, 9.253, 19.512], [5.095, 0.757, 19.24], [2.704, 4.185, 21.505], [0.225, 5.93, 23.266], [3.198, -0.069, 14.759], [0.179, 0.686, 21.307], [4.174, 0.679, 22.9], [2.53, 9.56, 16.322], [1.216, 7.779, 17.784], [7.956, 0.679, 21.513], [6.414, 5.101, 15.195], [3.027, 2.432, 23.316], [3.027, 5.934, 23.321], [6.506, 8.008, 17.747], [10.092, 4.448, 15.287], [7.327, 8.726, 14.147], [2.662, 9.2, 18.148], [0.859, 1.011, 17.423], [4.254, 0.447, 11.716], [10.092, 0.737, 15.652], [2.527, 6.448, 12.206], [9.27, 2.46, 19.104], [6.11, 9.666, 13.074], [6.044, 3.202, 15.549], [2.812, 2.994, 13.419], [0.395, 2.565, 14.53], [1.34, 6.134, 15.223], [4.662, 6.677, 12.957], [6.239, 7.34, 14.64], [7.785, 9.436, 18.221], [3.244, 8.382, 14.006], [7.362, 4.104, 18.135], [2.482, 5.852, 17.586], [8.908, 2.578, 16.124], [0.42, 8.811, 14.723], [4.825, 1.085, 14.143], [1.496, 7.573, 14.085]]}, "run_times": ["melt and quench of 2 cells with the learned potential PET-MAD, 64 runs (168 atoms): 2,430 to 6,181 s each on 4 vCPUs (AMD EPYC, Intel Xeon).", "r²SCAN relaxation, 128 runs (168 atoms): 105 to 1,023 s each on 16 vCPUs (AMD EPYC, Intel Xeon).", "HSE06 single point, 4 runs (168 atoms): 433 to 1,474 s each on 16 vCPUs (AMD EPYC, Intel Xeon)."]}